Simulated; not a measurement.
{"film": "amorphous Y₂Si₂O₇", "guest": "Mo", "charge": "+2", "method": "Plane-wave PAW DFT in our DFT code, at Γ, in fixed periodic cells with one added atom of the guest. Many starts were proposed by a learned potential, and r²SCAN found every structure here, with a cutoff of 330 eV, coarse grids and a held total spin. Energies are single points at those structures, with a free spin and the program's search for lower electronic states, in r²SCAN, r²SCAN+rVV10 and PBEsol at 570 eV, and in HSE06 and DD-PBE0 at 510 eV. (The cutoffs are smooth, and the program's warnings quote their upper ends, 10% higher.) Another method may prefer another site, spin or path than r²SCAN's. DD-PBE0 is PBE0 with 1/ε∞ of exact exchange, here 0.32. A full shell with a wide gap was tested for a magnetic state only in r²SCAN. There is no spin–orbit coupling, and no thermal or zero-point term. A cell's highest filled and lowest empty Kohn–Sham levels are given where they lie at the guest, shifted for its images, which can put them outside the gap.", "cells": "The film is modelled by 5 periodic cells, with no surface, which were chosen from 8 for a low energy and a wide gap. They were quenched from the melt, with springs to keep hot anions from pairing: 5 by the learned potential NEP89, under 1 GPa, at a median of about 9 K/ps. The learned potential PET-MAD-S 1.6 then annealed each briefly and kept whichever of 210 or more local disturbances lowered it, and r²SCAN+rVV10 relaxed it to zero stress. This record uses 2 of them.", "check_against_measurements": "This film and charge haven't been checked. In the method's main check, which it missed, singly charged ions' barriers in SiO₂ and As₂Se₃ were about a quarter too low. Six looser comparisons were from 56% too low to 31% too high, and four disputed or doubtful measurements were missed by factors of 2 to 9.", "known_errors": "Cells' barriers scatter by a median 21% of their mean. A missed chain leaves a barrier too high, and a missed site too low. Searched twice as hard from another seed, 11 barriers under 2.8 eV moved by a mean of 7% (37% at worst). Higher ones are usually too high: 11 moved by a mean of 12% (39% at worst), mostly downwards. The RPA, at r²SCAN's structures, differed from 113 full shells' barriers by a mean of 4%, and VASP's r²SCAN from 14 barriers by 1%. In cells four times as large, 9 barriers at charge +1 moved by a mean of 1.4%, and 3 other saddles weren't found again. Real films have rarer and deeper traps, and other defects, than a few small cells do.", "film_alone": {"atoms_in_a_cell": {"O": 70, "Si": 20, "Y": 20}, "density_g_per_cm3": 4.04, "r²SCAN_permittivity_at_Γ_as_a_median_of_three_cells": {"static": 10.99, "optical": 3.09}, "gap_at_Γ_eV": {"r²SCAN": 4.9, "r²SCAN+rVV10": 4.79, "PBEsol": 4.26, "HSE06": 6.02, "DD-PBE0": 7.46}}, "definitions": "A cell's barrier is the highest top on the lowest chain of hops found that takes the guest from its lowest site to a site at least 10 Å away, and counts from the lowest site. The search, in r²SCAN, pulled the guest from the low sites in many directions, ran elastic bands between some of them, converged the saddles that mattered, and relaxed to both sides of each. The other methods were run only at the first site and r²SCAN's one or two highest tops, so they can miss their own highest. It's that atom's own barrier, with no field and no other defect. The charge is the whole cell's, and the barrier has no correction for its images. The film's strain energy is that of its atoms as they stand, with the guest taken away, over the untouched film. Its lasting change compares the last site with the first, each emptied and relaxed. Two of the film's atoms count as bonded up to 0.33 Å over their covalent radii's sum, unless both are Si, Ge, B or P and they share two or more N, O or C neighbours. A bond is listed as broken or made only if their distance also changes by over 0.5 Å, and a metal's contacts with metals, Si or Ge aren't listed.", "this_charge's_mean_energy_over_the_stablest_at_mid-gap_eV": {"HSE06": 1.02}, "mean_barrier_eV": {"r²SCAN": 4.14, "r²SCAN+rVV10": 4.15, "PBEsol": 3.79, "HSE06": 4.13, "DD-PBE0": 4.16}, "methods_spread_percent_of_r²SCAN's": 9, "methods_agree_on_the_cells'_order": true, "rates": {"about": "log₁₀ of the rate a second of such a move, from each method's mean barrier, with an assumed prefactor of 10¹³ a second, no field, and the film and the charge unchanged. An error of 0.2 eV is 1.5 powers of ten at 400 °C.", "100 °C": {"r²SCAN": -42.9, "r²SCAN+rVV10": -43.1, "PBEsol": -38.2, "HSE06": -42.8, "DD-PBE0": -43.2, "r²SCAN's_slowest_and_fastest_cells": [-49.1, -36.8]}, "400 °C": {"r²SCAN": -18.0, "r²SCAN+rVV10": -18.1, "PBEsol": -15.4, "HSE06": -17.9, "DD-PBE0": -18.1, "r²SCAN's_slowest_and_fastest_cells": [-21.4, -14.6]}}, "by_cell": {"cell 1": {"search": "14 paths that a learned potential proposed, 639 pulls (18 of them drawing together atoms of the film that had lost a bond) and 25 bands met 330 sites and 57 converged saddles, in 25,956 force calls, of which the last 7,756 gained little or nothing. It had gone on from a lower site that was found after it first ended.", "barrier_eV": {"r²SCAN": 4.6, "r²SCAN+rVV10": 4.59, "PBEsol": 4.27, "HSE06": 4.58, "DD-PBE0": 4.58}, "r²SCAN": {"lowest_site": {"film's_bonds_changed": {"broken": {"Y–O": 10, "Si–O": 1}, "made": {"Y–O": 6, "Si–O": 1}}, "neighbours_Å": "O 2.12, O 2.14, O 2.15, O 2.17, O 2.23", "guest's_Bader_charge_e": 1.39, "cell's_moment_μB": 4.0, "guest's_Hirshfeld_moment_μB": 2.97, "highest_filled_level": {"over_the_film's_valence_edge_eV": 2.66, "share_on_the_guest": 0.52}, "film's_strain_energy_eV": 3.08, "atoms_within_3.6_Å_of_the_guest_xyz": "O 2.03 0.43 -0.44; O 0.90 -1.93 -0.25; O -0.49 -0.85 1.91; O -0.06 2.16 0.19; O -0.15 0.63 -2.13; Si -1.55 2.76 -0.05; Y -1.32 -2.80 0.94; O -2.72 1.81 0.53; Y -2.41 0.47 2.27; Si 0.61 -2.95 -1.50; Y 3.06 -1.29 0.69; Y 2.17 2.59 -0.65; Y 2.38 -0.42 -2.46; O 2.63 0.29 2.26; Si -0.94 1.89 -2.78; O 0.74 -2.04 -2.84"}, "highest_top": {"distance_from_the_lowest_site_Å": 4.3, "film's_bonds_changed_since_then": {"broken": {"Y–O": 13, "Si–O": 1}, "made": {"Y–O": 18, "Si–O": 1}}, "neighbours_Å": "O 2.03, O 2.08, O 2.15, O 2.16", "guest's_Bader_charge_e": 1.39, "cell's_moment_μB": 4.0, "guest's_Hirshfeld_moment_μB": 3.12, "highest_filled_level": {"over_the_film's_valence_edge_eV": 1.47, "share_on_the_guest": 0.68}, "lowest_empty_level": {"over_the_film's_valence_edge_eV": 3.18, "share_on_the_guest": 0.53}, "film's_strain_energy_eV": 4.82, "atoms_within_3.6_Å_of_the_guest_xyz": "O 1.81 0.06 0.92; O -0.87 -1.06 1.57; O -1.73 -0.34 -1.24; O -0.20 1.72 -1.29; Si -1.42 0.99 -2.12; O 0.39 2.12 1.88; O -2.31 1.03 1.39; Y -0.73 -2.96 0.49; Si 3.09 0.20 -0.05; Si -2.35 -0.51 2.04; O 2.74 1.25 -1.23; Y 1.21 0.44 3.04; Y -0.70 3.23 0.48; O 1.84 -2.72 1.01"}, "hops": [{"top_eV": 1.97, "neighbours_at_the_top_Å": "O 2.06, O 2.13, O 2.14, O 2.36, O 2.52", "next_site_eV": 0.6, "neighbours_there_Å": "O 2.05, O 2.06, O 2.17, O 2.19, O 2.69", "guest_moves_Å": 0.2, "film's_largest_move_Å": 1.5, "lesser_sites_passed": 4}, {"top_eV": 4.6, "neighbours_at_the_top_Å": "O 2.03, O 2.08, O 2.15, O 2.16", "next_site_eV": 2.08, "neighbours_there_Å": "O 2.07, O 2.12, O 2.16, O 2.24", "guest_moves_Å": 5.6, "film's_largest_move_Å": 2.8, "lesser_sites_passed": 7}, {"top_eV": 3.92, "neighbours_at_the_top_Å": "O 2.09, O 2.13, O 2.19, O 2.27, O 2.65, Y 2.99", "next_site_eV": 2.38, "neighbours_there_Å": "O 2.14, O 2.16, O 2.17, O 2.19, O 2.61", "guest_moves_Å": 2.0, "film's_largest_move_Å": 2.1, "lesser_sites_passed": 4}, {"top_eV": 3.85, "neighbours_at_the_top_Å": "O 2.11, O 2.13, O 2.15, O 2.29, O 2.70", "next_site_eV": 2.75, "neighbours_there_Å": "O 2.09, O 2.12, O 2.18, O 2.33, O 2.66", "guest_moves_Å": 1.1, "film's_largest_move_Å": 1.3, "lesser_sites_passed": 2}, {"top_eV": 3.85, "top_is": "the highest point of a pull or a band, as no saddle converged", "neighbours_at_the_top_Å": "O 2.06, O 2.18, O 2.22, O 2.29, Y 2.98", "next_site_eV": 2.36, "neighbours_there_Å": "O 2.04, O 2.16, O 2.17, O 2.19, O 2.40, Y 3.45", "guest_moves_Å": 4.4, "film's_largest_move_Å": 1.6, "lesser_sites_passed": 5}, {"top_eV": 3.73, "neighbours_at_the_top_Å": "O 2.03, O 2.05, O 2.08, O 2.43", "next_site_eV": 3.36, "neighbours_there_Å": "O 2.07, O 2.12, O 2.17, O 2.17, O 2.22, Y 3.02", "guest_moves_Å": 2.1, "film's_largest_move_Å": 0.9}], "film's_bonds_changed_at_the_end": {"broken": {"Y–O": 13, "Si–O": 2}, "made": {"Y–O": 12, "Si–O": 2}}, "lasting_change_in_the_film_eV": -0.11}}, "cell 2": {"search": "19 paths that a learned potential proposed, 720 pulls (7 of them drawing together atoms of the film that had lost a bond) and 17 bands met 385 sites and 97 converged saddles, in 31,127 force calls, of which the last 7,723 gained little or nothing. It had gone on from a lower site that was found after it first ended.", "barrier_eV": {"r²SCAN": 3.69, "r²SCAN+rVV10": 3.7, "PBEsol": 3.32, "HSE06": 3.68, "DD-PBE0": 3.75}, "r²SCAN": {"lowest_site": {"film's_bonds_changed": {"broken": {"Si–O": 1, "Y–O": 18}, "made": {"Y–O": 19, "Si–O": 1}}, "neighbours_Å": "O 2.05, O 2.15, O 2.16, O 2.16", "guest's_Bader_charge_e": 1.46, "cell's_moment_μB": 4.0, "guest's_Hirshfeld_moment_μB": 3.3, "highest_filled_level": {"over_the_film's_valence_edge_eV": 1.99, "share_on_the_guest": 0.72}, "film's_strain_energy_eV": 2.66, "atoms_within_3.6_Å_of_the_guest_xyz": "O -1.67 -0.77 0.91; O 2.03 0.41 -0.57; O -0.87 -0.17 -1.97; O 0.58 0.34 2.06; O 1.93 -1.75 1.28; Si 1.41 -0.93 2.60; O -1.29 2.77 -0.87; O 1.29 2.84 -0.78; Si -3.17 -0.60 0.40; Si -0.30 -1.38 -2.93; Si 2.44 1.80 -1.28; O 1.33 -1.39 -2.80"}, "highest_top": {"distance_from_the_lowest_site_Å": 6.1, "film's_bonds_changed_since_then": {"broken": {"Y–O": 12, "Si–O": 1}, "made": {"Si–O": 2, "Y–O": 15}}, "neighbours_Å": "O 2.08, O 2.12, O 2.27, O 2.44, O 2.48, Si 2.53, O 2.58", "guest's_Bader_charge_e": 1.37, "cell's_moment_μB": 4.0, "guest's_Hirshfeld_moment_μB": 3.16, "highest_filled_level": {"over_the_film's_valence_edge_eV": 1.45, "share_on_the_guest": 0.67}, "lowest_empty_level": {"over_the_film's_valence_edge_eV": 3.09, "share_on_the_guest": 0.58}, "film's_strain_energy_eV": 2.48, "atoms_within_3.6_Å_of_the_guest_xyz": "O 1.42 -1.30 0.80; O -0.02 -1.31 -1.66; O -1.97 1.02 -0.46; O -1.42 0.50 1.92; O -0.02 2.38 0.68; Si -1.51 1.82 0.90; O 0.34 1.23 -2.25; Si 0.90 -0.24 -2.57; Si 1.97 -0.69 2.26; Y -2.44 -0.98 -1.63; O 2.42 -0.22 -1.97; O 0.76 -0.01 3.12; Y 0.26 -3.37 -0.26; Si -0.86 -0.03 3.35; O -1.98 -2.81 -0.36"}, "hops": [{"top_eV": 2.36, "neighbours_at_the_top_Å": "O 2.08, O 2.24, O 2.24, O 2.25, O 2.72, O 2.73", "next_site_eV": 1.65, "neighbours_there_Å": "O 2.08, O 2.09, O 2.14, O 2.30, O 2.78", "guest_moves_Å": 0.2, "film's_largest_move_Å": 1.0, "lesser_sites_passed": 3}, {"top_eV": 3.69, "neighbours_at_the_top_Å": "O 2.19, O 2.20, O 2.31, O 2.34, O 2.38", "next_site_eV": 2.14, "neighbours_there_Å": "O 2.09, O 2.16, O 2.20, O 2.37, O 2.78", "guest_moves_Å": 4.2, "film's_largest_move_Å": 1.7, "lesser_sites_passed": 6}, {"top_eV": 3.25, "neighbours_at_the_top_Å": "O 2.23, O 2.23, O 2.30, O 2.49, O 2.53", "next_site_eV": 2.59, "neighbours_there_Å": "O 2.12, O 2.17, O 2.21, O 2.28", "guest_moves_Å": 1.4, "film's_largest_move_Å": 0.8, "lesser_sites_passed": 1}, {"top_eV": 3.46, "neighbours_at_the_top_Å": "O 2.10, O 2.15, O 2.39, O 2.40, O 2.60", "next_site_eV": 2.79, "neighbours_there_Å": "O 2.07, O 2.16, O 2.18, O 2.37, O 2.50, Y 2.95", "guest_moves_Å": 1.5, "film's_largest_move_Å": 1.1, "lesser_sites_passed": 3}, {"top_eV": 3.69, "neighbours_at_the_top_Å": "O 2.08, O 2.12, O 2.27, O 2.44, O 2.48, Si 2.53, O 2.58", "next_site_eV": 0.63, "neighbours_there_Å": "O 2.05, O 2.07, O 2.12, O 2.17", "guest_moves_Å": 5.3, "film's_largest_move_Å": 2.2, "lesser_sites_passed": 5}, {"top_eV": 3.47, "neighbours_at_the_top_Å": "O 2.06, O 2.10, O 2.27, O 2.73", "next_site_eV": 3.08, "neighbours_there_Å": "O 2.09, O 2.10, O 2.14, O 2.30, O 2.76", "guest_moves_Å": 2.3, "film's_largest_move_Å": 1.3}], "film's_bonds_changed_at_the_end": {"broken": {"Y–O": 15, "Si–O": 1}, "made": {"Y–O": 20, "Si–O": 2}}, "lasting_change_in_the_film_eV": 0.15}}}, "doubts": ["Some of these results are doubtful; see the notes after them."], "notes_on_the_results": {"doubts": ["In cell 1 a clearly lower chain also goes 10 Å, but was followed only as far as a shallow site, so the barrier may be too high."]}, "run_times": ["further relaxations at one charge, in r²SCAN at the searches' cutoff, in our DFT code, 2 runs (111 atoms): 121 to 123 s each on one H100.", "a stretch of the search for hops, in r²SCAN at the searches' cutoff, in our DFT code, 8 runs (111 atoms): 640 to 2,497 s each on one H100.", "searches for saddles and their ends with a learned potential, and not DFT, 8 runs (111 atoms): 363 to 809 s each on one shared H100.", "saddles from proposed paths, in r²SCAN at the searches' cutoff, in our DFT code, 4 runs (111 atoms): 161 to 404 s each on one H100.", "bands that could complete a lower chain, in r²SCAN at the searches' cutoff, in our DFT code, 2 runs (111 atoms): 72 to 106 s each on one H100.", "relaxations of the film with the guest taken out, in r²SCAN at the searches' cutoff, in our DFT code, 4 runs (110 atoms): 148 to 477 s each on 4 vCPUs (AMD EPYC 9755).", "single points in r²SCAN, with the search for lower states, in our DFT code, 10 runs (110 to 111 atoms): 93 to 923 s each on 8 vCPUs (AMD EPYC 9755).", "single points in r²SCAN, then r²SCAN+rVV10, then PBEsol, with the search for lower states, in our DFT code, 5 runs (111 atoms): 275 to 369 s each on 8 vCPUs (AMD EPYC 9755).", "single points in HSE06, then DD-PBE0, with the search for lower states, in our DFT code, 5 runs (111 atoms): 29 to 41 s each on one H100."]}